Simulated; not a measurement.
{"formula": "BaSrPH", "space_group": "Amm2", "property": "relaxed structure and formation energy", "method": {"name": "r²SCAN+rVV10", "program": "dft"}, "notes": ["A learned potential took the relaxation's first steps, and DFT finished it. No distortion of lower symmetry was looked for, except any that an order of spins or orbitals brings, so the crystal may be unstable against one.", "The hull is built from a list of measured and predicted phases of these elements, in the same method. Most of those were relaxed by a learned potential and then loosely by DFT, which in a few left the potential's cell as it was.", "The formation energy leaves out zero-point energy, which matters with so much hydrogen.", "Our list of phases has no other structure of this formula, so none was compared.", "The gap in r²SCAN+rVV10 is typically 20 to 30% too narrow, by our tests."], "values": {"formation_energy_eV_per_atom": -1.001, "energy_above_hull_meV_per_atom": 72, "cohesive_energy_eV_per_atom": 3.51, "band_gap_eV": 1.45, "gap_is_direct": true, "least_direct_gap_eV": 1.45, "density_g_per_cm3": 3.92, "volume_Å3_per_atom": 27.21, "magnetic_order": "none", "dimensions_of_bonding": 3, "is_polar": true, "nearest_neighbours_Å": {"Sr–H": 2.52, "Ba–H": 2.95, "Sr–P": 2.95}, "neighbours": {"Ba": "3 H (2 at 2.95 and 1 at 2.97 Å) and 4 P at 3.42 Å", "Sr": "2 H at 2.52 Å (170° apart) and 3 P (2 at 2.95 and 1 at 2.97 Å)", "P": "3 Sr (2 at 2.95 and 1 at 2.97 Å) and 4 Ba at 3.42 Å", "H": "2 Sr at 2.52 Å (170° apart) and 3 Ba (2 at 2.95 and 1 at 2.97 Å)"}, "shortest_distances_of_other_pairs_Å": {"Ba–Sr": 3.72}, "lowest_mixture_of_other_formulas": [{"formula": "Ba5P3H", "space_group": "P6_3/mcm", "share_of_atoms": 0.45, "formation_energy_eV_per_atom": -1.187, "structure_is_by_analogy": true}, {"formula": "Sr5P3H", "space_group": "P6_3/mcm", "share_of_atoms": 0.3, "formation_energy_eV_per_atom": -1.222, "structure_is_by_analogy": true}, {"formula": "SrH2", "space_group": "Pnma", "share_of_atoms": 0.25, "formation_energy_eV_per_atom": -0.687, "structure_is_from": "the Materials Project"}], "energy_above_that_mixture_meV_per_atom": 72}, "structure": {"cell": {"a": 5.023, "b": 4.378, "c": 9.899}, "sites": [["Ba", "2a", 0, 0, 0], ["Sr", "2b", 0.5, 0, 0.2767], ["P", "2b", 0.5, 0, 0.5771], ["H", "2a", 0, 0, 0.2998]], "relaxed_in": "r²SCAN+rVV10", "before_relaxation": {"source": "a calculated one from the Alexandria database", "space_group": "Amm2", "cell": {"a": 5.08, "b": 4.383, "c": 10.006}, "sites": [["Ba", "2a", 0, 0, 0], ["Sr", "2b", 0.5, 0, 0.2751], ["P", "2b", 0.5, 0, 0.5745], ["H", "2a", 0, 0, 0.2985]]}}, "notes_on_the_results": {"notes": ["Through its 4 P and 3 H, Ba shares faces with 2 Ba and 2 Sr, edges with 2 Ba and 4 Sr, and corners with 8 Ba and 4 Sr. Through its 3 P and 2 H, Sr shares faces with 2 Ba, edges with 4 Ba, and corners with 4 Ba and 8 Sr (Sr–P/H–Sr 96 to 170°).", "The formation energy is relative to bcc Ba, fcc Sr (ferromagnetic in r²SCAN+rVV10, unlike the real metal; the moments lower that metal by about 8 meV per Sr atom), black P (measured enthalpies usually start from red P or else from white P, which lies higher) and H₂ molecules.", "No moments survive from a start with parallel spins.", "The band gap is direct, at the zone-boundary point k = (0, 0, 1). Here k is in the reciprocal axes of the conventional cell."], "on_the_method": {"known_error": "On compounds with a large volume per atom in our tests, it missed measured formation enthalpies by 0.06 eV per atom and volumes by 1.7% on average. Its competing phases and elements may have used any of our builds. Put on one zero, their energies agreed within 0.13 meV per atom in nine of ten, but about one magnetic run in fifty ended in another state."}}, "run_times": {"relaxation_and_ground_state": ["The learned potential PET-MAD, first guess at the structure, which DFT may not use (4 atoms): 14 s on 4 vCPUs (AMD EPYC).", "r²SCAN+rVV10 single point, 2 runs (4 atoms): 8 s (96 k-points, spin-polarised) and 13 s (360 k-points) on 4 vCPUs (Intel Xeon).", "r²SCAN+rVV10 relaxation (4 atoms, 96 k-points, 5 steps): 13 s on 4 vCPUs (Intel Xeon).", "r²SCAN+rVV10 single point with band energies, 2 runs (4 atoms, 96 k-points): 8 s (bands at 9 k-points) and 9 s (bands at 98 k-points) on 4 vCPUs (Intel Xeon).", "Together these used 4.3 vCPU-minutes."]}}